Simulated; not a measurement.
{"formula": "CsUSeS", "space_group": "R3m", "property": "relaxed structure and formation energy", "method": {"name": "r²SCAN+rVV10", "program": "dft", "known_error": "On compounds of Pa to Cm in our tests, with or without rVV10, it missed over 50 measured formation enthalpies by 0.07 to 0.08 eV per atom and 147 volumes by 2.2% on average. Its competing phases and elements may have used any of our builds. Put on one zero, their energies agreed within 0.13 meV per atom in nine of ten, but about one magnetic run in fifty ended in another state."}, "notes": ["A learned potential took the relaxation's first steps, and DFT finished it. No distortion of lower symmetry was looked for, except any that an order of spins or orbitals brings, so the crystal may be unstable against one.", "The values with spin–orbit coupling rest on a further run, with no atom moved and the spins started along c. All the others leave it out. With Pa to Cm we haven't tested the coupling's effect on the formation energy against measurement, and it can differ much between functionals and between programs.", "The hull is built from a list of measured and predicted phases of these elements, in the same method. Most of those were relaxed by a learned potential and then loosely by DFT, which in a few left the potential's cell as it was.", "In our tests the cohesive energies of Th to Cm missed by up to 1 eV per atom.", "The formation energy is relative to bcc Cs, α-U, trigonal Se and orthorhombic S₈.", "Our list of phases has no other structure of this formula, so none was compared.", "A partly filled 5f shell has several states in r²SCAN, and a calculation can end in one that is up to 0.1 eV per atom above the lowest, with another gap and another ranking of the magnetic orders.", "The moments on uranium are the spins alone, without the orbital moment, which opposes the spin and is usually as large or larger. The real moments on uranium, and their order, may be quite different, or they may vanish.", "Uranium has no stable isotope, so this crystal is radioactive.", "r²SCAN+rVV10 can give a metal moments that are too large, or that the real one lacks, and can choose the wrong order."], "caution": "Some of these results are doubtful; see the notes after them.", "structure": {"cell": {"a": 4.194, "c": 25.001}, "sites": [["Cs", "3a", 0, 0, 0], ["U", "3a", 0, 0, 0.1737], ["Se", "3a", 0, 0, 0.773], ["S", "3a", 0, 0, 0.5669]], "relaxed_in": "r²SCAN+rVV10", "before_relaxation": {"source": "a calculated one from the Alexandria database", "space_group": "R3m", "cell": {"a": 4.157, "c": 25.184}, "sites": [["Cs", "3a", 0, 0, 0], ["U", "3a", 0, 0, 0.1752], ["Se", "3a", 0, 0, 0.7757], ["S", "3a", 0, 0, 0.5661]]}}, "values": {"formation_energy_eV_per_atom": -1.67, "energy_above_hull_meV_per_atom": 21, "cohesive_energy_eV_per_atom": 4.81, "band_gap_eV": 0.0, "states_at_fermi_level_per_eV_per_atom": 0.11, "unenhanced_sommerfeld_coefficient_mJ_per_K2_per_mol_of_atoms": 0.27, "density_g_per_cm3": 6.3, "volume_Å3_per_atom": 31.74, "magnetic_order": "ferromagnetic", "kind_of_order_is_decided_in_this_method": false, "net_moment_μB_per_formula_unit": 3.0, "formation_energy_with_spin_orbit_eV_per_atom": -1.648, "band_gap_with_spin_orbit_eV": 0.0, "states_at_fermi_level_with_spin_orbit_per_eV_per_atom": 0.14, "dimensions_of_bonding": 3, "is_polar": true, "nearest_neighbours_Å": {"U–S": 2.85, "U–Se": 2.95, "Cs–S": 3.48}, "neighbours": {"Cs": "3 S at 3.48 Å and 3 Se at 3.60 Å [distorted CsS₃Se₃ trigonal prism]", "U": "3 S at 2.85 Å and 3 Se at 2.95 Å [US₃Se₃ octahedron, angles 87 to 95°]", "Se": "3 U at 2.95 Å and 3 Cs at 3.60 Å", "S": "3 U at 2.85 Å and 3 Cs at 3.48 Å"}, "lowest_mixture_of_other_formulas": [{"formula": "CsUS2", "space_group": "P6_3/mmc", "share_of_atoms": 0.5, "formation_energy_eV_per_atom": -1.758, "structure_is_from": "Alexandria"}, {"formula": "CsUSe2", "space_group": "P6_3/mmc", "share_of_atoms": 0.5, "formation_energy_eV_per_atom": -1.624, "structure_is_from": "Alexandria"}], "energy_above_that_mixture_meV_per_atom": 21}, "notes_on_the_results": {"notes": ["The states at the Fermi level are averaged over about 0.1 eV. Its bands overlap so little that this average may be what gives it most of them, so they and the Sommerfeld coefficient are only rough.", "Through its 3 Se and 3 S, U shares edges with 6 U. That count leaves out Cs.", "The magnetic order is undecided, since the lowest states are too close to rank with confidence.", "It has no gap, as the valence and conduction bands overlap, by at least 0.03 eV. r²SCAN puts the filled 5f levels of uranium too high and the empty ones too low, which can close a gap, and then makes its magnetic order unreliable.", "With spin–orbit coupling it has no gap, as the valence and conduction bands, of both spins together, overlap by at least 0.02 eV. Without it there is none, as they overlap by at least 0.03 eV. The two overlaps come from different k-points, so a change in them needn't all be the coupling's.", "Its bands, in r²SCAN+rVV10, touch or overlap only slightly, and that functional can close a real gap."]}, "run_times": {"relaxation_and_ground_state": ["The learned potential PET-OMat, first guess at the structure, which DFT may not use (4 atoms): 8 s on 4 vCPUs (AMD EPYC).", "r²SCAN+rVV10 single point, 4 runs (spin-polarised): from 53 s (4 atoms, 100 k-points) to 99 s (8 atoms, 200 k-points, light settings) on 4 vCPUs (Intel Xeon), summing to 4.7 min.", "r²SCAN+rVV10 single point, 7 runs (spin-polarised): from 46 s (8 atoms, 200 k-points, light settings) to 13 min (16 atoms, 72 k-points) on 16 vCPUs (Intel Xeon), summing to 34 min.", "r²SCAN+rVV10 relaxation, 3 runs (spin-polarised): from 2.5 min (4 atoms, 2,048 k-points, 4 steps) to 15 min (16 atoms, 36 k-points, 5 steps) on 16 vCPUs (Intel Xeon), summing to 21 min.", "r²SCAN+rVV10 relaxation (16 atoms, 72 k-points, spin-polarised, 4 steps): 17 min on 32 vCPUs (Intel Xeon).", "r²SCAN+rVV10 single point (4 atoms, 432 k-points, light settings): 13 s on 4 vCPUs (Intel Xeon).", "r²SCAN+rVV10 relaxation, with its SCF unconverged, 2 runs (16 atoms, spin-polarised): 4.2 min (36 k-points) and 5.5 min (72 k-points) on 16 vCPUs (Intel Xeon).", "r²SCAN+rVV10 single point with band energies, 6 runs (4 atoms, 2,048 k-points, spin-polarised): from 85 s (bands at 45 k-points) to 2.2 min (bands at 612 k-points) on 16 vCPUs (Intel Xeon), summing to 10 min.", "r²SCAN+rVV10 single point with density of states (4 atoms, 1,323 k-points, spin-polarised): 31 s on 16 vCPUs (AMD EPYC).", "r²SCAN+rVV10+SOC single point with density of states (4 atoms, 1,323 k-points): 4.0 min on 16 vCPUs (Intel Xeon).", "r²SCAN+rVV10+SOC single point with band energies (4 atoms, 1,323 k-points, bands at 16 k-points): 3.7 min on 16 vCPUs (Intel Xeon).", "Together these used 31 vCPU-hours."]}}